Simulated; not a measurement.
{"material": "amorphous Ta₅₀La₃₁Hf₁₉ oxide", "nominal_atomic_percent": {"Hf": 6.14, "La": 10.02, "O": 67.69, "Ta": 16.16}, "how_its_cells_were_made": "The learned potential PET-MAD-S 1.6 cooled 6 melts of about 99 atoms (starting temperature 4200 to 4500 K) at 93 to 99 K/ps, with its pressure corrected to DFT's, to 45% of their starting temperature, and then to 300 K in a few ps. VASP, in r²SCAN+rVV10 without spin, then relaxed each glass's atoms and volume at 0 K. Springs kept the hot anions from pairing. So fast a quench leaves more disorder than a real glass has, and the composition may really crystallise or unmix.", "cell": "Number 4 of 6. One cell's values scatter about the glass's.", "atoms_in_the_cell": {"Hf": 6, "La": 10, "O": 67, "Ta": 16}, "structure": {"method": "A learned potential's quench, last relaxed in r²SCAN+rVV10 by our DFT code.", "cubic_cell_side_angstrom": 11.137, "positions_angstrom": {"Hf": [[2.41, 7.55, 3.75], [0.98, 10.69, 10.15], [9.38, 3.47, 7.45], [7.8, 8.25, 2.86], [4.16, 3.42, 5.5], [5.82, 0.57, 3.12]], "La": [[6.2, 1.34, 9.56], [10.15, 5.39, 2.21], [9.18, 0.04, 7.7], [9.99, 1.46, 3.12], [3.92, 9.9, 0.73], [2.7, 2.83, 1.16], [4.6, 5.52, 9.86], [1.6, 2.26, 7.74], [6.78, 8.42, 9.44], [2.08, 6.18, 6.93]], "O": [[5.34, 10.58, 4.72], [8.21, 3.71, 2.78], [10.92, 9.69, 0.3], [0.49, 6.75, 8.78], [10.87, 3.5, 4.19], [5.82, 4.49, 4.57], [1.97, 8.56, 7.3], [8.36, 4.85, 0.53], [10.74, 9.58, 8.78], [9.51, 7.65, 1.94], [4.42, 7.6, 8.46], [3.2, 3.2, 3.74], [6.09, 0.43, 0.78], [2.39, 9.14, 10.07], [7.7, 1.27, 3.85], [5.56, 1.95, 4.96], [10.53, 1.9, 7.0], [0.0, 10.57, 3.42], [3.63, 8.15, 2.3], [0.73, 7.62, 2.66], [0.27, 4.29, 7.81], [9.79, 3.8, 9.63], [10.71, 1.05, 9.76], [4.19, 2.02, 7.09], [10.34, 7.36, 6.41], [6.66, 6.95, 6.12], [6.92, 5.98, 9.7], [5.34, 3.33, 10.89], [2.05, 0.67, 5.34], [1.37, 5.93, 4.66], [8.42, 8.6, 7.59], [8.96, 5.51, 8.01], [6.57, 9.96, 2.51], [1.35, 4.54, 2.26], [10.53, 2.95, 1.18], [2.19, 3.74, 6.0], [3.8, 5.93, 3.51], [8.99, 9.96, 2.32], [5.93, 2.63, 2.43], [2.51, 5.18, 9.02], [8.63, 6.53, 4.15], [7.42, 8.66, 0.58], [3.57, 5.29, 0.83], [4.36, 5.22, 6.43], [4.87, 10.14, 9.49], [3.78, 0.41, 2.65], [3.84, 10.29, 6.94], [1.73, 11.06, 8.16], [7.77, 2.51, 10.96], [10.85, 10.28, 6.19], [2.06, 9.39, 4.6], [3.76, 7.55, 5.43], [4.92, 7.53, 0.13], [1.39, 3.25, 10.27], [10.72, 5.67, 10.96], [8.15, 2.16, 8.32], [1.79, 9.93, 1.91], [9.16, 0.77, 0.91], [6.58, 0.13, 7.34], [8.28, 3.48, 5.71], [6.14, 5.38, 1.47], [2.4, 0.65, 11.01], [6.02, 7.2, 3.34], [8.21, 9.0, 4.75], [1.29, 1.62, 2.74], [9.13, 7.49, 9.87], [7.77, 10.68, 10.0]], "Ta": [[7.19, 3.14, 4.25], [5.19, 6.42, 5.03], [10.21, 7.9, 8.3], [3.49, 9.18, 8.53], [9.71, 2.23, 10.88], [1.47, 4.1, 4.07], [4.63, 6.53, 1.77], [10.87, 9.15, 2.06], [7.74, 10.51, 0.83], [8.75, 5.61, 9.95], [0.66, 4.85, 9.61], [5.12, 0.39, 6.29], [1.5, 10.2, 6.34], [6.75, 3.67, 1.05], [2.0, 0.01, 3.37], [8.5, 7.49, 5.74]]}}, "density": {"method": "The volume that VASP's r²SCAN+rVV10 gave after the learned potential's quench.", "known_error": "It was 4% from the measured density (root mean square) in 45 oxide glasses and dense films.", "g_per_cm3": 7.73}, "thermal_conductivity": {"method": "Calculated by the harmonic theory of Allen and Feldman, in r²SCAN+rVV10 without spin, by our plane-wave PAW DFT code. That relaxed the cell's atoms again at its volume, to 0.003 eV/Å, and found its force constants by perturbation theory, at 500 eV and Γ. They were interpolated to 4×4×4 wavevectors, with the long-ranged forces of the Born charges. A mode's diffusivity sums its couplings to the others by the heat flux, and we gave that sum's delta function a Gaussian's standard deviation of 1.1 meV, which is four spacings of the lower half of the modes. The modes have Bose–Einstein statistics, and the structure is frozen at every temperature. Anharmonicity, the long free paths of sound waves, any electrons' heat and a film's interfaces are left out.", "known_error": "It usually reads low, and it failed its check on films. For about 55 bulk oxide glasses at room temperature, it gave a median 0.8 of the measured value, and 0.65 to 1.1 for eight in ten. About a quarter of those were measured as diffusivities, which we multiplied by our own heat capacities. For 19 oxide and nitride films the median was 0.8 too, but that range was 0.5 to 1.6, and it predicted the changes between one laboratory's films no better than assuming none. In–Zn and In–Ga–Zn oxides read 0.45 to 0.75, and no oxide of Hf or Zr could be checked. Other temperatures are nearly unchecked, and the cold values can be much lower still, as Si₃N₄'s was at 100 K.", "at_300_k_w_per_m_k": 0.64, "along_x_y_and_z_at_300_k_w_per_m_k": [0.664, 0.614, 0.642], "by_temperature_w_per_m_k": {"100 K": 0.334, "150 K": 0.448, "200 K": 0.533, "250 K": 0.595, "300 K": 0.64, "400 K": 0.697, "500 K": 0.729, "600 K": 0.749}}, "dielectric_response": {"method": "Perturbation theory in r²SCAN+rVV10 by our DFT code, on a shifted 2×2×2 mesh, with the ions' part from the harmonic modes at Γ. One soft mode can dominate that part in a cell.", "known_error": "These weren't themselves checked against measurements. In 356 oxide cells both constants were a median 2% above those of a method in VASP, whose static constant erred by about 25% against measured oxides. That one was 1.6 to 1.8 times too high for five of nine films with much La or Zr, and only 0.4 to 0.6 of the four highest measured constants, those of Nb₂O₅, SrTa₂O₆, LaLuO₃ and a bismuth borate.", "electronic_dielectric_constant": 4.21, "static_dielectric_constant": 18.0, "mean_born_charges_e": {"Hf": 4.98, "La": 4.33, "O": -2.4, "Ta": 5.49}}, "run_times": ["r²SCAN+rVV10 relaxation, perturbation theory with a field and Allen–Feldman sums in our DFT code (99 atoms): 689 s on 16 vCPUs (AMD EPYC)."]}